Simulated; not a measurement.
{"formula": "SrMgBiF", "space_group": "P4/nmm", "property": "electric field gradients and quadrupole couplings", "method": {"name": "r²SCAN+rVV10", "program": "dft", "known_error": "In our tests on 74 crystals, 83 quadrupole couplings of various elements lay typically 10% from the measured ones, and within 25% four times in five, though small ones can be far off."}, "notes": ["The gradients are for atoms at rest. Vzz is the tensor's principal value of largest size. A coupling is the size of eQVzz/h, for the isotope's tabulated quadrupole moment Q (Stone, IAEA, INDC(NDS)-0833, 2021, and for Bi arXiv:2503.19488). The gradients are calculated with harder PAW data than usual, which can change the gradients at elements other than Bi by about a tenth.", "Spin–orbit coupling is left out, which can move the gradients at and beside Bi. In our tests it moved some heavy elements' by next to nothing, and Bi's in Bi₂Se₃ by over half.", "The remaining notes are on the crystal's structure and ground state.", "Without spin–orbit coupling, the gap in r²SCAN+rVV10 of a compound of Pb, Bi or Po can be far wider than the real one, as it is in PbTe and Bi₂Te₃.", "With spin–orbit coupling a gap in r²SCAN+rVV10 is usually too narrow, so it needn't be nearer the real one than the gap without."], "values": {"sites": {"Sr": {"Vzz_1e21_V_per_m2": 4.48, "asymmetry": 0.0, "isotope": "87Sr", "quadrupole_coupling_size_MHz": 33.0, "highest_NQR_line_MHz": 5.51}, "Mg": {"Vzz_1e21_V_per_m2": -0.025, "asymmetry": 0.0, "isotope": "25Mg", "quadrupole_coupling_size_MHz": 0.122, "highest_NQR_line_MHz": 0.037}, "Bi": {"Vzz_1e21_V_per_m2": 8.0, "asymmetry": 0.0, "Vzz_axis": "along c", "isotope": "209Bi", "quadrupole_coupling_size_MHz": 81.6, "highest_NQR_line_MHz": 13.6}, "F": {"Vzz_1e21_V_per_m2": -1.7, "asymmetry": 0.0}}}, "structure": {"origin_choice": 2, "cell": {"a": 4.508, "c": 9.441}, "sites": [["Sr", "2c", 0.25, 0.25, 0.3763], ["Mg", "2a", 0.75, 0.25, 0], ["Bi", "2c", 0.25, 0.25, 0.8041], ["F", "2b", 0.75, 0.25, 0.5]], "relaxed_in": "r²SCAN+rVV10", "starting_structure": "a calculated one from the Alexandria database"}, "ground_state": {"method": "r²SCAN+rVV10", "program": "dft", "energy_above_hull_meV_per_atom": 14, "magnetic_order": "none"}, "notes_on_the_results": {"notes": ["By Löwdin's projections, Bi's p orbital along the axis of Vzz holds 1.51 electrons, and the two across it 1.52 each on average. These counts move charge from anions to cations, so they compare only between sites with like neighbours, and to about 0.03 electron. In our tests an imbalance of under 0.2 electron followed the gradient poorly."]}, "run_times": {"this_property": ["r²SCAN+rVV10 single point with electric field gradients (8 atoms, 192 k-points, 800 eV cutoff): 28 s on 4 vCPUs (AMD EPYC).", "r²SCAN+rVV10 single point (8 atoms, 192 k-points): 16 s on 4 vCPUs (AMD EPYC).", "Together these used 2.9 vCPU-minutes."]}}